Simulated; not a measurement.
{"formula": "NiOCl", "space_group": "Pmmn", "property": "relaxed structure and formation energy", "method": {"name": "r²SCAN+U+rVV10 (U = 2.4 eV on Ni)", "program": "dft", "known_error": "On oxides and halides with a U in our tests, it missed measured formation enthalpies by 0.03 eV per atom and volumes by 2% on average. Its competing phases and elements may have used any of our builds. Put on one zero, their energies agreed within 0.13 meV per atom in nine of ten, but about one magnetic run in fifty ended in another state."}, "notes": ["A learned potential took the relaxation's first steps, and DFT finished it. No distortion of lower symmetry was looked for, except any that an order of spins or orbitals brings, so the crystal may be unstable against one.", "The hull is built from a list of measured and predicted phases of these elements, in the same method. Most of those were relaxed by a learned potential and then loosely by DFT, which in a few left the potential's cell as it was.", "The energies of the metals with a U, and of O₂, F₂ and Cl₂, each have a shift that is fitted to measured formation enthalpies.", "The states at the Fermi level are averaged over about 0.1 eV.", "The formation energy is relative to Ni's fitted energy, O₂'s fitted energy and Cl₂'s fitted energy.", "Our list of phases has no other structure of this formula, so none was compared.", "r²SCAN+U+rVV10 can choose the wrong magnetic order, or give one to a crystal that really has none."], "caution": "Some of these results are doubtful; see the notes after them.", "values": {"formation_energy_eV_per_atom": -0.778, "energy_above_hull_meV_per_atom": 154, "band_gap_eV": 0.0, "states_at_fermi_level_per_eV_per_atom": 0.34, "unenhanced_sommerfeld_coefficient_mJ_per_K2_per_mol_of_atoms": 0.81, "density_g_per_cm3": 4.14, "volume_Å3_per_atom": 14.74, "magnetic_order": "ferromagnetic", "kind_of_order_is_decided_in_this_method": true, "net_moment_μB_per_formula_unit": 1.0, "dimensions_of_bonding": 2, "is_polar": false, "nearest_neighbours_Å": {"Ni–O": 1.93, "Ni–Cl": 2.27}, "neighbours": {"Ni": "4 O (2 at 1.93 and 2 at 2.00 Å) and 2 Cl at 2.27 Å [NiO₄Cl₂ octahedron, angles 82 to 102°]", "O": "4 Ni (2 at 1.93 and 2 at 2.00 Å)", "Cl": "2 Ni at 2.27 Å (87° apart)"}, "shortest_distances_of_other_pairs_Å": {"Ni–Ni": 2.96}, "lowest_mixture_of_other_formulas": [{"formula": "NiCl2", "space_group": "R-3m", "share_of_atoms": 0.5, "formation_energy_eV_per_atom": -1.039, "structure_is_from": "the Materials Project"}, {"formula": "Ni7O8", "space_group": "Fm-3m", "share_of_atoms": 0.357, "formation_energy_eV_per_atom": -1.155, "structure_is_from": "our own calculations"}, {"formula": "O2", "share_of_atoms": 0.143}], "energy_above_that_mixture_meV_per_atom": 154}, "structure": {"origin_choice": 2, "cell": {"a": 3.115, "b": 3.768, "c": 7.535}, "sites": [["Ni", "2a", 0.25, 0.25, 0.111], ["O", "2b", 0.25, 0.75, 0.0561], ["Cl", "2b", 0.25, 0.75, 0.6705]], "relaxed_in": "r²SCAN+U+rVV10 (U = 2.4 eV on Ni)", "before_relaxation": {"source": "a guess, made by putting other elements into another crystal's structure, and relaxing or resizing it with learned potentials", "space_group": "Pmmn", "origin_choice": 2, "cell": {"a": 3.087, "b": 3.755, "c": 7.967}, "sites": [["Ni", "2a", 0.25, 0.25, 0.1052], ["O", "2b", 0.25, 0.75, 0.0518], ["Cl", "2b", 0.25, 0.75, 0.6901]]}}, "notes_on_the_results": {"notes": ["Through its 4 O and 2 Cl, Ni shares edges with 6 Ni, and corners with 2 Ni (Ni–O–Ni 155°).", "The strongest bonds, judged by their lengths, form layers, and the shortest contact between those is Cl–Cl at 3.55 Å.", "Occupations of the d shells' natural orbitals, out of 1 for each spin, with U = 2.4 eV on Ni: Ni, majority 0.99 × 3, 0.90, 0.85 and minority 1.00 × 2, 0.99, 0.26, 0.24.", "The electrons with a U may settle in several states, and this is the lowest that a search found in this cell.", "The crystal comes out as a metal with its U, which suits insulators: a U favours moments, and an order of charges or orbitals that would open a gap can be missed."]}, "run_times": {"relaxation_and_ground_state": ["The learned potential PET-OMat, first guess at the structure, which DFT may not use (6 atoms): 11 s on 4 vCPUs (AMD EPYC).", "r²SCAN+U+rVV10 single point, 10 runs (6 atoms): from 8 s (60 k-points, spin-polarised, light settings) to 25 s (336 k-points, spin-polarised, light settings) on 4 vCPUs (Intel Xeon), summing to 2.5 min.", "r²SCAN+U+rVV10 single point, 7 runs (spin-polarised, light settings): from 8 s (12 atoms, 168 k-points) to 45 s (24 atoms, 96 k-points) on 16 vCPUs (Intel Xeon), summing to 2.1 min.", "r²SCAN+U+rVV10 search for the lowest filling of the orbitals, 2 runs (6 atoms, spin-polarised, light settings): 13 s (24 k-points) and 15 s (30 k-points) on 4 vCPUs (Intel Xeon).", "r²SCAN+U+rVV10 relaxation, 5 runs (spin-polarised): from 17 s (6 atoms, 432 k-points, 6 steps) to 42 s (12 atoms, 480 k-points, 6 steps) on 16 vCPUs (Intel Xeon), summing to 2.2 min.", "r²SCAN+U+rVV10 single point with band energies, 2 runs (6 atoms, 960 k-points, spin-polarised): 10 s (bands at 11 k-points) and 19 s (bands at 422 k-points) on 16 vCPUs (Intel Xeon).", "Together these used 91 vCPU-minutes."]}}